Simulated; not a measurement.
{"series": "Loss of thf from Zr(thf)Z4 as a neutral molecule, in the gas", "what_changes": "the ligand Z, which stays", "about": "These values are gathered from the members' own records, and the series may have further members that aren't given here. A pair of members is compared in the methods that have both. The methods disagree on it if two put it in opposite orders, each by more than any stated margin, and it's otherwise too close to tell if one is within that margin. Signs are counted likewise. A percentage is null where the mean size is within the margin. Agreement between methods doesn't show that they're right.", "quantities": [{"quantity": "the reaction's enthalpy at 298 K, in kJ/mol", "methods_and_checks": ["Single points, in Gaussian bases, on PBE0-D3(BJ) structures, with shared vibrational and spin–orbit terms. CCSD(T) is in a triple-zeta basis, with MP2's correction to quadruple zeta. A member may never have been made. The check that follows covers only the members that are marked as within it. On 25 measured binding enthalpies of neutral ligands (mostly CO on transition metals, and amines and ethers on group 13), ωB97M-V is off by a mean of 13 kJ/mol (12%), and misses the marks that were set beforehand."], "members": [{"member": "ZrF4(thf) (Z = F)", "ωB97M-V": 94.3, "PBE0-D3(BJ)": 85.1, "r²SCAN-D4": 90.4, "ωB97M(2)": 94.9, "CCSD(T)": 98.9}, {"member": "ZrCl4(thf) (Z = Cl)", "ωB97M-V": 92.3, "PBE0-D3(BJ)": 82.5, "r²SCAN-D4": 84.1, "ωB97M(2)": 92.7, "CCSD(T)": 93.3}, {"member": "Zr(NMe2)4(thf) (Z = NMe2, dimethylamido)", "ωB97M-V": 57.2, "PBE0-D3(BJ)": 46.6, "r²SCAN-D4": 47.9, "ωB97M(2)": 54.2}, {"member": "Zr(OMe)4(thf) (Z = OMe, methoxo)", "ωB97M-V": 52.9, "PBE0-D3(BJ)": 43.7, "r²SCAN-D4": 50.4, "ωB97M(2)": 51.6, "CCSD(T)": 55.0}], "agreement": {"margin": 4.0, "all methods": {"on_each_member's_sign": {"agree": 4, "disagree": 0}, "on_each_pair's_order": {"agree": 4, "disagree": 0, "too_close_to_tell": 2}}, "PBE0-D3(BJ) against ωB97M-V": {"on_each_member's_sign": {"agree": 4, "disagree": 0}, "on_each_pair's_order": {"agree": 4, "disagree": 0, "too_close_to_tell": 2}, "mean_difference": -9.7, "mean_absolute_difference_as_percent_of_the_mean_size": 13.1, "mean_absolute_difference_in_changes_between_members_as_percent_of_their_mean_size": 3.0}, "r²SCAN-D4 against ωB97M-V": {"on_each_member's_sign": {"agree": 4, "disagree": 0}, "on_each_pair's_order": {"agree": 4, "disagree": 0, "too_close_to_tell": 2}, "mean_difference": -5.97, "mean_absolute_difference_as_percent_of_the_mean_size": 8.1, "mean_absolute_difference_in_changes_between_members_as_percent_of_their_mean_size": 15.5}, "ωB97M(2) against ωB97M-V": {"on_each_member's_sign": {"agree": 4, "disagree": 0}, "on_each_pair's_order": {"agree": 4, "disagree": 0, "too_close_to_tell": 2}, "mean_difference": -0.825, "mean_absolute_difference_as_percent_of_the_mean_size": 1.8, "mean_absolute_difference_in_changes_between_members_as_percent_of_their_mean_size": 7.8}, "CCSD(T) against ωB97M-V": {"on_each_member's_sign": {"agree": 3, "disagree": 0}, "on_each_pair's_order": {"agree": 2, "disagree": 0, "too_close_to_tell": 1}, "mean_difference": 2.57, "mean_absolute_difference_as_percent_of_the_mean_size": 3.2, "mean_absolute_difference_in_changes_between_members_as_percent_of_their_mean_size": 8.7}}}, {"quantity": "the length of the bond that breaks, in Å", "methods_and_checks": ["Relaxed in PBE0-D3(BJ), in the DFT code. On 33 measured gas-phase bond lengths, PBE0-D3(BJ) is off by a mean of 0.009 Å (0.5%), and passes the marks that were set beforehand."], "members": [{"member": "ZrF4(thf) (Z = F)", "PBE0-D3(BJ)": 2.325}, {"member": "ZrCl4(thf) (Z = Cl)", "PBE0-D3(BJ)": 2.312}, {"member": "Zr(NMe2)4(thf) (Z = NMe2, dimethylamido)", "PBE0-D3(BJ)": 2.491}, {"member": "Zr(OMe)4(thf) (Z = OMe, methoxo)", "PBE0-D3(BJ)": 2.436}]}]}